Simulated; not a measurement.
{"formula": "MnNi4Ir", "space_group": "Cmmm", "property": "orbital make-up of the electronic states", "method": {"name": "r²SCAN, with Löwdin's projections of the states", "program": "our DFT code", "known_error": "In our tests on 61 crystals, our DFT code and VASP agreed within 0.05 eV on a centre and 1 point on a share nine times in ten, but another choice of orbitals often changes a share by 10 to 60% of itself, and typically moves a centre by 0.1 eV, or by 0.3 for an early metal's d and 0.7 for a metal's p."}, "notes": ["Our DFT code projects the states on free atoms' orbitals, made orthogonal by Löwdin's method, and our own script averages over energy, so counts and shares are approximate.", "A shell's centre is the mean energy of the middle 80% of its filled states, over all its element's atoms, and its marks are the means around their 10% and 90% points. Its count includes its share of the bonds, so a formally empty shell has one too.", "Energies are from the Fermi level, and states are counted down to −12 eV. A shell may have gaps between its marks, so its centre is a mean and needn't be a level. Weight in a distant band can pull a mark far out, and the centre too.", "Densities of states are of both spins, and are converged to about 5%, except beside narrow peaks and in dips. Those at the Fermi level are averaged over about 0.1 eV, so beside a steep edge they take in its tail.", "The rest of the states lies in shells that aren't named, such as most elements' outer s, or in no orbital, as between the atoms. Most metals' empty p shells aren't projected on, so their neighbours' counts and shares take in part of that weight.", "These states are calculated without spin–orbit coupling, which would split Ir 5d.", "The remaining notes are on the crystal's structure and ground state.", "r²SCAN can give a metal moments that are too large, or that the real one lacks, and can choose the wrong order."], "values": {"filled_shells": {"Mn 3d": {"electrons_per_atom": 5.6, "centre_eV": -2.61, "lower_mark_eV": -5.0, "upper_mark_eV": -0.6}, "Ni 3d": {"electrons_per_atom": 8.8, "centre_eV": -2.1, "lower_mark_eV": -4.1, "upper_mark_eV": -0.6}, "Ir 5d": {"electrons_per_atom": 8.1, "centre_eV": -3.14, "lower_mark_eV": -5.3, "upper_mark_eV": -0.5}}, "states_at_the_fermi_level_per_eV_per_atom": 0.78, "mean_states_per_eV_per_atom_in_ranges_from_the_fermi_level": {"−1.5 to 0 eV": 1.86, "−0.3 to 0 eV": 1.36, "0 to 0.3 eV": 0.62, "0 to 1.5 eV": 0.59}, "shares_at_the_fermi_level_percent": {"Ni 3d": 68, "Ir 5d": 16, "Mn 3d": 7, "the rest": 9}, "states_at_the_fermi_level_per_eV_per_atom_of_its_element": {"Mn 3d": 0.34, "Ni 3d": 0.8, "Ir 5d": 0.74}}, "structure": {"cell": {"a": 3.604, "b": 10.715, "c": 3.623}, "sites": [["Mn", "2a", 0, 0, 0], ["Ni", "4i", 0, 0.3282, 0], ["Ni", "4j", 0, 0.1727, 0.5], ["Ir", "2c", 0.5, 0, 0.5]], "relaxed_in": "r²SCAN", "starting_structure": "a calculated one from the Alexandria database"}, "ground_state": {"method": "r²SCAN", "program": "our DFT code", "energy_above_hull_meV_per_atom": 50, "magnetic_order": "ferromagnetic"}, "notes_on_the_results": {"notes": ["Within 1.5 eV of the Fermi level the density of states, per eV and atom and averaged over about 0.1 eV, is highest (2.44) at the lower end of that range. Within 1.5 eV of the Fermi level it is lowest (0.34) at +1.45 eV."]}, "run_times": {"this_property": ["Our DFT code, r²SCAN single point with density of states (6 atoms, 10×10×10 k-mesh, 6,498-point k-mesh for the density of states, spin-polarised): 70 s on 16 vCPUs (Intel Xeon)."]}}